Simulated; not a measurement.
{"formula": "CaFeSn(PO4)3", "space_group": "R3c", "property": "effective masses", "method": {"name": "r²SCAN+U without spin–orbit coupling or phonons, as the bare bands' conductivity masses, averaged over each edge's carriers at 300 K", "program": "The DFT code and BoltzTraP2 26.3.1"}, "notes": ["A carrier's mass is the harmonic mean over directions.", "The distance to the next band is the least at one k-point, among the states within 0.1 eV of the edge.", "The moments are held in their order, which a real crystal may have lost at 300 K. Another order, even of nearly the same energy, can halve or double a heavy mass.", "Values are capped at 50 mₑ. A heavier mass is only rough, and the interpolation's noise can make it far too light.", "These masses can depend strongly on the U, and with the same U two codes differed by a quarter in one of our tests. Real carriers in such a crystal may hop as small polarons, which are left out.", "Coordinates of k are in the reciprocal axes of the conventional cell.", "The remaining notes are on the crystal's structure and ground state.", "In our tests on oxides, the gap in r²SCAN with a U missed measured ones by 0.5 eV on average, and was about as often too wide as too narrow.", "r²SCAN+U can choose the wrong magnetic order, or give one to a crystal that really has none."], "caution": "Some of these results are doubtful; see the notes after them.", "values": {"electron_mass_mₑ": "over 50", "electron_masses_by_direction_mₑ": {"in the ab plane": "over 50", "along c": "over 50"}, "electron_density_of_states_mass_mₑ": 32, "effective_density_of_conduction_states_at_300_K_per_cm3": 4.5e+21, "conduction_bottom_at": "zone-boundary point k = (0, 0, 1.5)", "distance_to_the_next_conduction_band_of_its_spin_eV": 0.02, "hole_mass_mₑ": 2.3, "hole_masses_by_direction_mₑ": {"in the ab plane": 1.7, "along c": 9.1}, "hole_density_of_states_mass_mₑ": 2.6, "effective_density_of_valence_states_at_300_K_per_cm3": 1.1e+20, "valence_top_at": "Γ", "distance_to_the_next_valence_band_of_its_spin_eV": 0.02}, "structure": {"cell": {"a": 8.639, "c": 21.997}, "sites": [["Ca", "6a", 0, 0, -0.0001], ["Fe", "6a", 0, 0, 0.1445], ["Sn", "6a", 0, 0, 0.35], ["P", "18b", 0.0013, 0.2936, 0.246], ["O", "18b", 0.0072, 0.1973, 0.1894], ["O", "18b", 0.0172, 0.184, 0.9134], ["O", "18b", 0.1423, 0.4566, 0.9719], ["O", "18b", 0.1686, 0.4789, 0.2472]], "relaxed_in": "r²SCAN+U (U = 2.5 eV on Fe)", "starting_structure": "a calculated one from the Materials Project"}, "ground_state": {"method": "r²SCAN+U", "program": "dft", "energy_above_hull_meV_per_atom": 0, "magnetic_order": "antiferromagnetic"}, "notes_on_the_results": {"notes": ["The conduction band comes within 0.02 eV of its bottom at Γ too.", "Electrons, whose edge lies at the zone-boundary point k = (0, 0, 1.5): 720 mₑ in the ab plane and 3300 along c, with a harmonic mean of 970. Their band comes within 0.02 eV of that edge at Γ, where the gap counts as direct. Their density-of-states mass, with all bands and valleys, is 31.9 mₑ. At the edge's own wavevector, the next band of its spin lies 0.04 eV higher. Among the states within 0.1 eV of the edge, that vertical distance falls to about 0.02 eV."], "on_the_method": {"known_error": "We have no test on magnets or on bands as narrow as its electrons', whose masses depend strongly on the functional and the U, and whose real carriers often hop as small polarons."}}, "run_times": {"this_property": ["r²SCAN+U single point with band energies, 5 runs (36 atoms, 108 k-points, spin-polarised): from 33 s (bands at 23 k-points) to 5.9 min (bands at 320 k-points) on 16 vCPUs (AMD EPYC), summing to 14 min.", "BoltzTraP2, band interpolation and Boltzmann transport (36 atoms, 16 bands, 182 irreducible k-points): 5 s on 4 vCPUs (AMD EPYC).", "Together these used 3.8 vCPU-hours."]}}